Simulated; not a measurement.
{"formula": "K2NaNpF6", "space_group": "P2_1/c", "property": "Mössbauer parameters", "of": {"nucleus": "237Np"}, "method": {"name": "r²SCAN", "program": "dft", "known_error": "In our tests its isomer shifts missed 6 measured ones by 6 mm/s on average, of a range of 92."}, "notes": ["The parameters are for atoms at rest. They are calculated with harder PAW data than usual. Velocities are for the γ ray of 59.54 keV. They are calculated without the U, on the structure and in the magnetic order that r²SCAN+U gave. The coupling is eQVzz, for the ground level's tabulated quadrupole moment Q of +3886 mb (Stone, IAEA, INDC(NDS)-0833, 2021).", "The isomer shift is against NpAl₂, from the density at the nucleus by a straight line that is fitted to the measured shifts of 6 sites. So few sites, of which only one is in a metal, make the known error itself unsure. The one of Np(VI) was missed by 16 mm/s when it was left out of the fit. We haven't compared this nucleus's calculated couplings with measured ones.", "Spin–orbit coupling is left out, which can move the gradients at and beside Np. In our tests it moved some heavy elements' by next to nothing, and Bi's in Bi₂Se₃ by over half.", "The gradients are those of the magnetic state, whose order, uneven filling of the orbitals or slight distortion can give a site a gradient or an asymmetry that the structure's symmetry forbids.", "The remaining notes are on the crystal's structure and ground state.", "The ground state's moments on neptunium are the spins alone, without the orbital moments that spin–orbit coupling brings. The real moments on neptunium, and their order, may be quite different, or they may vanish.", "With spin–orbit coupling a gap in r²SCAN+U is usually too narrow, so it needn't be nearer the real one than the gap without.", "r²SCAN+U can choose the wrong magnetic order, or give one to a crystal that really has none."], "caution": "The crystal's structure or ground state is in some doubt; see the notes after the results.", "structure": {"cell": {"a": 6.149, "b": 6.448, "c": 10.701, "beta": 124.69}, "sites": [["K", "4e", 0.2389, 0.0536, 0.7554], ["Na", "2a", 0, 0, 0], ["Np", "2d", 0.5, 0, 0.5], ["F", "4e", 0.1453, 0.2053, 0.4416], ["F", "4e", 0.2538, 0.7028, 0.4513], ["F", "4e", 0.3507, 0.0467, 0.2493]], "relaxed_in": "r²SCAN+U (U = 1 eV on Np)", "starting_structure": "a calculated one from the Alexandria database"}, "values": {"sites": {"Np": {"isomer_shift_mm_per_s": 34, "quadrupole_coupling_mm_per_s": null}}}, "ground_state": {"method": "r²SCAN+U", "program": "dft", "energy_above_hull_meV_per_atom": 67, "magnetic_order": "ferromagnetic", "kind_of_order_is_decided_in_this_method": false}, "notes_on_the_results": {"notes": ["At Np the calculation gives a quadrupole coupling eQVzz of −51.87 mm/s, from Vzz = −26.5 at 46° to its shortest bond (to F) and η = 0.37, with Vzz in 10²¹ V/m².", "No quadrupole coupling is given as a value, since the f shell may be partly filled, and this calculation can't be relied on for which of its orbitals are filled.", "No hyperfine field is given, since at Np it usually comes mostly from the 5f electrons' orbital moment, which needs spin–orbit coupling.", "The remaining notes are on the crystal's structure and ground state.", "The magnetic order is undecided, since the lowest states are too close to rank with confidence.", "The gap depends on the order: in r²SCAN+U and on the same k-points, another state, with opposed spins and no net moment, has a gap that is 0.08 eV wider.", "The electrons with a U may settle in several states, and this is the lowest that a search found in this cell."]}, "run_times": {"this_property": ["r²SCAN single point (20 atoms, 36 k-points, spin-polarised): 66 s on 4 vCPUs (Intel Xeon).", "r²SCAN single point (20 atoms, 120 k-points, spin-polarised): 68 s on 16 vCPUs (Intel Xeon).", "r²SCAN single point with electric field gradients (20 atoms, 120 k-points, spin-polarised, 800 eV cutoff): 3.1 min on 16 vCPUs (Intel Xeon).", "Together these used 73 vCPU-minutes."]}}